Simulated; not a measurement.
{"property": "XPS core-level shifts at a defect", "host": "α-quartz SiO₂", "formula": "SiO2", "space_group": "P3_221", "defect": "P on a site of Si next to Zr on a site of Si", "symbol": "P_Si–Zr_Si(+1)", "charge": 1, "series": ["Core-level shifts of P in α-quartz SiO₂", "Core-level shifts of Zr in α-quartz SiO₂", "Core-level shifts of the host's atoms around a guest on a site of Si next to Zr on a site of Si in α-quartz SiO₂"], "method": "Every value is calculated by DFT, and not measured, in the plane-wave PAW program VASP 6.6.1. The cell has 144 sites, on a lattice from r²SCAN in our DFT code, with one mean-value k-point, a cutoff of 410 eV and the PAW files O, P_GW, Si_GW and Zr_sv. The start is the lowest state of this charge in an earlier search of many sites, shapes and spins, in r²SCAN and HSE06. Its relaxation is in the meta-GGA r²SCAN, as a closed shell. That state's bonds, charges and core levels are used to choose at most three atoms, within 5.5 Å of the defect. On that structure, r²SCAN, the screened hybrid HSE06 and the GGA PBEsol give each one's binding energy as the difference of two total energies (ΔSCF), without and with a whole core hole. Its electron leaves the cell, the valence electrons relax, and the atoms and the other core electrons are held. The hole has no spin, and there is no spin–orbit coupling. Such an energy holds a constant of the PAW file, so only its shift is given, from a reference in the same supercell. Our own code aligns each cell with the perfect one by its far atoms' core levels, and takes out the potential of a charged defect's images, as Kumagai and Oba's point charges (Phys. Rev. B 89, 195205) in the crystal's calculated static permittivity. Bader charges are from critic2, with the smooth valence density summed in the whole density's basins, so they can differ from all-electron ones. The warm-ups start from neutral atoms' density, which in a charged cell draws a harmless warning from VASP's mixer (BRMIX).", "definitions": "A positive shift is to a higher binding energy. It's that between two peaks of one sample, with one Fermi level, in the limit of few defects. A defect that moves the Fermi level also moves all the peaks together, which isn't counted. A charged defect's own potential is counted, with no screening by free carriers or by a nearby defect of the other sign. The initial-state part is from the Kohn–Sham core level in the ground state, and the screening part is the rest, which is negative where the electrons screen the hole better than at the reference. The final state is the one that an SCF with a closed shell reached, and there are no satellites, widths or intensities. Few atoms lie beside a dilute defect, so a shift doesn't show that its peak could be seen. A small v is a vacancy.", "lab_check": "This method missed its lab check, whose mark was a mean miss of 25%. On 36 shifts of a host's atom with one or two known bonds changed, r²SCAN's mean miss was 0.63 eV, or 56% of the measured shifts' mean size (59% in HSE06 and 52% in PBEsol). Of the 34 that were measured at 0.3 eV or more, it gave 33 the right sign and 1 almost no shift, but it gave the smaller shift of Si–H in silicon the wrong sign. All are lines of O, C, Si, Ge or As, so no metal's line was checked, and none was measured at a lone defect in a bulk crystal. They are of the same bond at a surface, at an interface or in a film, where its strain, screening and charge differ. Our shift was too large in 13 of the 14 where our defect was charged (mostly O–H), and too small in 15 of the 22 where it was neutral. On 6 shifts between two forms of a guest, mostly in heavily doped or implanted samples, r²SCAN's mean miss was 2.55 eV (89%), with every sign right. Most of that miss is from two shifts in SiO₂ between forms of opposite charge, which it made about 2.5 times too large.", "known_error": "In our tests in r²SCAN, a cell about twice as large moved 35 shifts at 16 charged defects by a mean 0.02 eV (1.5% of their mean size) and at most 0.08, and 12 shifts at 6 neutral ones by a mean 0.04 eV (6%) and at most 0.15, at a deep defect in silicon. A cutoff of 600 eV with harder PAW files for the light elements moved 20 shifts by a mean 0.01 eV (0.7%). Like atoms' core levels in the perfect cells differ by up to 0.04 eV, and mostly by under 0.01, so a shift of under 0.1 eV means little. Searching 61 defects again, with three times the random moves, found a lower state at 7 of their 183 stable charges (4%).", "notes": ["In our tests on a few gas molecules, the frozen core of this PAW file for P made P 2p shifts about 8% larger than all-electron ΔSCF's in PySCF."], "lines": [{"line": "P 2p", "atom": "P1", "which": "the defect's own P", "neighbours_in_r²SCAN": "4 O at 1.51 to 1.54 Å", "Bader_charge_in_r²SCAN_e": 3.81, "against": "the line of P_Si(+1) in the same crystal", "shift_eV": {"r²SCAN": -0.47, "HSE06": -0.47, "PBEsol": -0.45}, "agreement_between_methods": "The three methods agree on the sign. They span 0.02 eV, or 4% of their mean size.", "parts_in_r²SCAN_eV": {"initial_state": -0.42, "screening": -0.05}, "alignment_and_images_included_in_r²SCAN_eV": 0.05, "reference_sites_in_r²SCAN": [{"neighbours": "4 O at 1.53 Å", "Bader_charge_e": 3.82}]}, {"line": "Zr 3d", "atom": "Zr2", "which": "the defect's own Zr", "neighbours_in_r²SCAN": "4 O at 1.91 to 2.03 Å", "Bader_charge_in_r²SCAN_e": 2.64, "against": "the line of Zr_Si(0) in the same crystal", "shift_eV": {"r²SCAN": 1.24, "HSE06": 1.25, "PBEsol": 1.21}, "agreement_between_methods": "The three methods agree on the sign. They span 0.04 eV, or 3% of their mean size.", "parts_in_r²SCAN_eV": {"initial_state": 1.26, "screening": -0.02}, "alignment_and_images_included_in_r²SCAN_eV": 0.71, "reference_sites_in_r²SCAN": [{"neighbours": "4 O at 1.93 to 1.94 Å", "Bader_charge_e": 2.63}]}, {"line": "O 1s", "atom": "O3", "which": "the O whose bonds the defect changes most, or one of several such, which is on or near a site of its own, 1.5 Å from the nearest part of the defect", "neighbours_in_r²SCAN": "1 P at 1.51 Å and 1 Zr at 2.03 Å", "Bader_charge_in_r²SCAN_e": -1.46, "against": "the line of O in the perfect crystal", "shift_eV": {"r²SCAN": 1.47, "HSE06": 1.53, "PBEsol": 1.44}, "agreement_between_methods": "The three methods agree on the sign. They span 0.09 eV, or 6% of their mean size.", "parts_in_r²SCAN_eV": {"initial_state": 1.82, "screening": -0.35}, "alignment_and_images_included_in_r²SCAN_eV": 0.79, "reference_sites_in_r²SCAN": [{"neighbours": "2 Si at 1.61 to 1.62 Å", "Bader_charge_e": -1.62}]}], "structure_in_r²SCAN": {"shape": "One P lies on a 4-fold site of Si, with 4 O at 1.51 to 1.54 Å. One Zr lies on a 4-fold site of Si, with 4 O at 1.91 to 2.03 Å. Those two atoms are 3.35 Å apart.", "largest_force_eV_per_Å": 0.01, "triplet_above_the_closed_shell_at_this_structure_and_k_point_eV": 6.54, "nearest_and_most_shifted_atoms": {"columns": "atom, x, y and z (Å from the defect's middle), Bader charge (e), and initial-state shift (eV; O 1s, P 2p, Si 2p and Zr 3d) from its own site in the perfect crystal, or for one of the defect's own atoms from its reference", "rows": ["P1 0.506 -1.271 -0.964 +3.81 -0.42", "Zr2 -0.506 1.271 0.964 +2.64 +1.26", "O3 -0.410 -0.186 -0.446 -1.46 +1.82", "O4 -0.345 -2.412 -1.515 -1.58 +2.23", "O5 1.385 -1.792 0.189 -1.58 +2.28", "O6 1.419 -0.702 -2.068 -1.57 +2.31", "O7 -1.197 2.868 0.167 -1.43 +0.52", "O8 1.248 1.561 1.686 -1.42 +0.56", "O9 -1.670 0.557 2.319 -1.42 +0.53", "Si10 1.894 0.787 -2.669 +3.23 +1.36", "Si11 1.859 -3.222 0.911 +3.23 +1.25", "Si12 -0.531 -3.574 -2.692 +3.24 +1.17", "Si13 2.083 0.814 2.856 +3.22 +0.52", "Si14 -3.174 0.805 2.848 +3.23 +0.43", "Si15 -2.247 3.283 -0.991 +3.22 +0.45", "O16 -1.211 3.634 3.287 -1.62 +0.75", "O17 1.946 1.820 -1.427 -1.62 +1.16"]}, "references": {"P_Si(+1)": "One P lies on a 4-fold site of Si, with 4 O at 1.53 Å.", "Zr_Si(0)": "One Zr lies on a 4-fold site of Si, with 4 O at 1.93 to 1.94 Å."}, "primitive_cell_Å": ["4.9192 0.0000 0.0000", "-2.4596 4.2602 0.0000", "0.0000 0.0000 5.4160"], "supercell_matrix": [[-2, 1, 0], [-2, -3, 0], [2, 1, 2]], "nearest_image_Å": 13}, "run_times": ["r²SCAN relaxation in VASP, with core levels and a triplet's single point, 2 runs (144 atoms): 795 to 1,239 s each on 16 vCPUs (AMD EPYC, Intel Xeon).", "r²SCAN relaxation of the perfect cell in VASP, with core levels and Bader charges (144 atoms): 271 s on 16 vCPUs (Intel Xeon).", "r²SCAN relaxation in VASP, with core levels, a triplet's single point and Bader charges (144 atoms): 1,030 s on 16 vCPUs (AMD EPYC).", "r²SCAN single point in VASP, and its Bader charges in critic2, 4 runs (144 atoms): 190 to 204 s each on 16 vCPUs (AMD EPYC, Intel Xeon).", "r²SCAN single points without a core hole and with each, in VASP, from a semilocal warm-up, 4 runs (144 atoms): 248 to 794 s each on 16 vCPUs (AMD EPYC).", "HSE06 single point without a core hole, in VASP, from a semilocal warm-up, 4 runs (144 atoms): 470 to 883 s each on 16 vCPUs (AMD EPYC).", "HSE06 single point with a core hole, in VASP, from a semilocal warm-up, 6 runs (144 atoms): 699 to 1,044 s each on 16 vCPUs (AMD EPYC).", "PBEsol single points without a core hole and with each, in VASP, from a semilocal warm-up, 4 runs (144 atoms): 157 to 348 s each on 16 vCPUs (AMD EPYC, Intel Xeon).", "PBEsol single point without a core hole, in VASP, from a semilocal warm-up (144 atoms): 74 s on 16 vCPUs (Intel Xeon)."]}